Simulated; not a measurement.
{"material": "amorphous Sr₀.₆Ta₀.₄O₁.₆ on 4H-SiC", "family": "amorphous insulators on GaN and silicon carbide", "design": {"channel": "4H-SiC", "host": "Sr", "guest": "Ta", "share": 0.4, "nitrogen": 0}, "what": "one cell of amorphous Sr₀.₆Ta₀.₄O₁.₆", "formula": "Sr24Ta16O64", "method": "Quenched from the melt with the learned potential PET-MAD, which also gave the vibrations, and relaxed with its cell in r²SCAN (our DFT code). The gap with vibrations is from one snapshot, so its difference from the gap at rest is noisy. A gap is at Γ. It passes over one filled level for every 20 anions, and up to as many empty ones that are spread over fewer than ten atoms. The optical permittivity is from r²SCAN in VASP.", "check_against_measurements": {"summary": "Barriers for holes were compared with 18 photoemission values from three groups, mostly of simple oxides on GaN. A change of insulator within one group's values was 0.63 eV off, against 1.03 eV for predicting no change, but among the metal oxides alone it was hardly better than predicting no change. Barriers for electrons failed the same check (1.6 eV off, no better than no change), and oxynitrides, the interface's own dipole and the other properties are unchecked.", "properties": {"barrier for holes": {"bar": "missed, with an error in a change of 0.63 eV, where 0.5 was allowed and predicting no change gives 1.03", "least_change_taken_as_resolved": "0.65 eV"}}, "failed": {"barrier for electrons": "an error in a change of 1.63 eV, against a bar of 0.50 and 1.60 for predicting no change"}}, "known_limit": "Against 12 measured cases on GaN and SiC, ten of this method's conduction edges were within about 0.8 eV, as often high as low. MgO's was about 3 eV too low, and that of an oxide of Al and Ti 1.5 eV too high. So a change in the barrier for electrons between insulators was no better than predicting none.", "caveats": ["By our own rule, a cell is partly crystallised if its cations' strongest Bragg peak is over half a perfect crystal's. Glassy ones have 0.15 to 0.4 of it, and some lie between.", "The hybrid's gaps of these glasses can miss those of real films by about 2 eV either way. Silica's is 9.9 eV against a measured 8.9 (Afanas'ev and Stesmans, 2000), and MgO's barriers on GaN are 2.3 eV for holes and 0.1 for electrons, against a measured 1.2 and 2.8 (Supardan and colleagues, 2019)."], "quench_ps": 13.8, "partly_crystallised": false, "density_g_cm3": 5.591, "optical_permittivity_zz": 3.194, "gap_ev": {"r2scan": 4.068, "hse06": 5.02, "dielectric_dependent_pbe0": 6.315, "dielectric_dependent_pbe0_with_vibrations": 6.203}, "cations": {"Sr": {"anions_around": 6.625, "median_bond_angstrom": 2.576}, "Ta": {"anions_around": 4.875, "median_bond_angstrom": 1.89}}, "largest_force_left_ev_angstrom": 0.058, "structure_from_learned_potential": {"lattice_angstrom": [[12.17, 0.0, 0.0], [0.0, 12.17, 0.0], [0.0, 0.0, 12.17]], "sites_fractional": [["O", 0.6727, 0.8381, 0.0098], ["Sr", 0.0656, 0.8695, 0.0016], ["Sr", 0.2523, 0.3216, 0.6054], ["O", 0.3816, 0.6274, 0.4893], ["Sr", 0.6373, 0.4317, 0.6213], ["O", 0.0356, 0.4622, 0.5712], ["O", 0.8548, 0.0464, 0.1949], ["Sr", 0.027, 0.019, 0.5662], ["O", 0.3929, 0.1037, 0.4299], ["O", 0.5873, 0.2128, 0.9878], ["Sr", 0.5088, 0.0182, 0.293], ["O", 0.2007, 0.9807, 0.4458], ["O", 0.4265, 0.3902, 0.7102], ["O", 0.5823, 0.3898, 0.1782], ["Ta", 0.9032, 0.3989, 0.5205], ["Sr", 0.6769, 0.8986, 0.5275], ["O", 0.8215, 0.3195, 0.6176], ["O", 0.3943, 0.1616, 0.6355], ["Sr", 0.1534, 0.8954, 0.2728], ["O", 0.2394, 0.5224, 0.6912], ["O", 0.2627, 0.2998, 0.4052], ["Sr", 0.5828, 0.7722, 0.8437], ["O", 0.8653, 0.9874, 0.4096], ["Ta", 0.2597, 0.4172, 0.0151], ["O", 0.85, 0.1394, 0.973], ["O", 0.1621, 0.746, 0.8686], ["O", 0.1149, 0.5266, 0.2998], ["O", 0.2602, 0.9072, 0.0743], ["O", 0.608, 0.22, 0.6594], ["O", 0.2615, 0.7259, 0.3154], ["Sr", 0.6916, 0.0312, 0.0292], ["Ta", 0.179, 0.7851, 0.7225], ["Ta", 0.5191, 0.1875, 0.5403], ["O", 0.5309, 0.8467, 0.6588], ["O", 0.9459, 0.2699, 0.1582], ["O", 0.3956, 0.8436, 0.873], ["O", 0.5058, 0.96, 0.0835], ["Ta", 0.4804, 0.721, 0.5843], ["O", 0.6117, 0.6745, 0.5235], ["Sr", 0.6892, 0.599, 0.3377], ["Ta", 0.3839, 0.9395, 0.9875], ["O", 0.4758, 0.8223, 0.2533], ["O", 0.3482, 0.4887, 0.1183], ["O", 0.483, 0.5944, 0.295], ["O", 0.6458, 0.1516, 0.2125], ["Ta", 0.3768, 0.5228, 0.7566], ["Sr", 0.7842, 0.2295, 0.7953], ["O", 0.7841, 0.7769, 0.3863], ["Ta", 0.5818, 0.7982, 0.1282], ["Sr", 0.3448, 0.9634, 0.5974], ["Sr", 0.5443, 0.5364, 0.0457], ["O", 0.1763, 0.1243, 0.273], ["Sr", 0.4079, 0.4035, 0.3048], ["Ta", 0.7872, 0.5097, 0.8416], ["O", 0.9275, 0.3013, 0.4061], ["Sr", 0.2771, 0.6826, 0.0284], ["O", 0.1458, 0.1712, 0.5347], ["O", 0.6133, 0.0836, 0.4649], ["Ta", 0.8351, 0.9417, 0.7818], ["Ta", 0.9355, 0.132, 0.0963], ["O", 0.1582, 0.932, 0.6979], ["O", 0.6639, 0.6739, 0.1609], ["O", 0.9355, 0.8338, 0.2002], ["O", 0.9108, 0.588, 0.9196], ["Ta", 0.5579, 0.2463, 0.1334], ["Sr", 0.1729, 0.6106, 0.4881], ["O", 0.4744, 0.7272, 0.0443], ["O", 0.9094, 0.5828, 0.1895], ["Sr", 0.4685, 0.221, 0.8229], ["O", 0.0719, 0.7068, 0.6455], ["O", 0.8852, 0.3861, 0.8714], ["Sr", 0.883, 0.6871, 0.552], ["Sr", 0.2456, 0.1543, 0.0782], ["Ta", 0.2389, 0.1354, 0.4129], ["Sr", 0.8271, 0.7116, 0.0374], ["Sr", 0.7857, 0.1678, 0.356], ["Sr", 0.0455, 0.5412, 0.7783], ["O", 0.819, 0.8492, 0.6587], ["O", 0.5207, 0.323, 0.4701], ["O", 0.152, 0.5058, 0.9503], ["O", 0.9095, 0.062, 0.7269], ["Sr", 0.9765, 0.4399, 0.041], ["O", 0.3737, 0.5327, 0.9075], ["O", 0.8988, 0.8713, 0.9023], ["Ta", 0.034, 0.6466, 0.2511], ["O", 0.4471, 0.8285, 0.4636], ["O", 0.8206, 0.558, 0.7002], ["O", 0.1645, 0.3357, 0.1035], ["O", 0.6878, 0.6078, 0.9199], ["Sr", 0.0909, 0.3282, 0.2918], ["O", 0.0665, 0.0613, 0.0622], ["O", 0.1115, 0.7196, 0.1388], ["O", 0.0263, 0.7208, 0.3873], ["O", 0.3132, 0.7589, 0.6535], ["Ta", 0.4069, 0.7155, 0.3492], ["O", 0.4178, 0.2119, 0.1819], ["O", 0.491, 0.6199, 0.7138], ["Ta", 0.8273, 0.8914, 0.2922], ["O", 0.8069, 0.5065, 0.4692], ["O", 0.3613, 0.0745, 0.9273], ["O", 0.6845, 0.9072, 0.2286], ["O", 0.6707, 0.4068, 0.8122], ["O", 0.3214, 0.3044, 0.9346], ["O", 0.6984, 0.9916, 0.8228]]}, "structure_after_r2scan": {"lattice_angstrom": [[12.162, -0.206, -0.081], [-0.206, 12.32, -0.034], [-0.081, -0.034, 11.94]], "sites_fractional": [["O", 0.6633, 0.8447, 0.9944], ["Sr", 0.0781, 0.872, 0.9767], ["Sr", 0.2149, 0.3261, 0.6093], ["O", 0.3782, 0.6139, 0.4645], ["Sr", 0.6399, 0.4363, 0.6045], ["O", 0.0522, 0.4555, 0.5745], ["O", 0.8533, 0.0386, 0.1918], ["Sr", 0.0465, 0.0005, 0.5848], ["O", 0.3956, 0.109, 0.4146], ["O", 0.5907, 0.216, 0.9714], ["Sr", 0.5124, 0.0256, 0.283], ["O", 0.2078, 0.9781, 0.4467], ["O", 0.4037, 0.3721, 0.704], ["O", 0.587, 0.393, 0.171], ["Ta", 0.9091, 0.4106, 0.5241], ["Sr", 0.6973, 0.9399, 0.5681], ["O", 0.8229, 0.3268, 0.616], ["O", 0.3927, 0.1428, 0.6255], ["Sr", 0.1467, 0.9052, 0.2617], ["O", 0.2383, 0.5248, 0.7043], ["O", 0.263, 0.299, 0.411], ["Sr", 0.567, 0.7495, 0.8421], ["O", 0.8506, 0.0085, 0.4224], ["Ta", 0.2534, 0.4021, 0.0168], ["O", 0.859, 0.1248, 0.9626], ["O", 0.173, 0.7278, 0.8816], ["O", 0.081, 0.5236, 0.2394], ["O", 0.2612, 0.8973, 0.0719], ["O", 0.6001, 0.2228, 0.6606], ["O", 0.257, 0.7207, 0.2866], ["Sr", 0.6875, 0.0364, 0.0156], ["Ta", 0.219, 0.7839, 0.7416], ["Ta", 0.5159, 0.188, 0.5342], ["O", 0.5586, 0.8168, 0.6503], ["O", 0.9408, 0.2545, 0.1651], ["O", 0.3702, 0.8371, 0.8399], ["O", 0.5034, 0.9636, 0.0725], ["Ta", 0.4866, 0.7008, 0.571], ["O", 0.6013, 0.6242, 0.5151], ["Sr", 0.7015, 0.6116, 0.3346], ["Ta", 0.3807, 0.9158, 0.9779], ["O", 0.4672, 0.829, 0.2443], ["O", 0.3371, 0.4703, 0.1308], ["O", 0.4785, 0.6013, 0.2646], ["O", 0.6519, 0.159, 0.1988], ["Ta", 0.3759, 0.5046, 0.7632], ["Sr", 0.7645, 0.2424, 0.7983], ["O", 0.7698, 0.7972, 0.4142], ["Ta", 0.577, 0.8115, 0.1224], ["Sr", 0.3595, 0.9489, 0.5798], ["Sr", 0.531, 0.546, 0.0604], ["O", 0.1766, 0.1227, 0.2738], ["Sr", 0.4156, 0.4045, 0.3137], ["Ta", 0.787, 0.5145, 0.8502], ["O", 0.928, 0.3225, 0.4009], ["Sr", 0.2501, 0.6632, 0.069], ["O", 0.1371, 0.1649, 0.5302], ["O", 0.6103, 0.0867, 0.4649], ["Ta", 0.8622, 0.9704, 0.7949], ["Ta", 0.9395, 0.1204, 0.0942], ["O", 0.1883, 0.926, 0.7173], ["O", 0.6528, 0.6881, 0.155], ["O", 0.94, 0.8398, 0.2552], ["O", 0.9111, 0.591, 0.9391], ["Ta", 0.5627, 0.2514, 0.1207], ["Sr", 0.1818, 0.6196, 0.5106], ["O", 0.4571, 0.7496, 0.0288], ["O", 0.8715, 0.6094, 0.21], ["Sr", 0.4499, 0.2068, 0.8149], ["O", 0.0957, 0.7186, 0.6625], ["O", 0.8579, 0.3877, 0.9024], ["Sr", 0.8933, 0.7005, 0.5666], ["Sr", 0.252, 0.1417, 0.0721], ["Ta", 0.2402, 0.1353, 0.4153], ["Sr", 0.8219, 0.7249, 0.0383], ["Sr", 0.7961, 0.1827, 0.3429], ["Sr", 0.0515, 0.5675, 0.7976], ["O", 0.8667, 0.8811, 0.6662], ["O", 0.5287, 0.3219, 0.4613], ["O", 0.1468, 0.4957, 0.9635], ["O", 0.9626, 0.0749, 0.7521], ["Sr", 0.9688, 0.4419, 0.0615], ["O", 0.3763, 0.5151, 0.918], ["O", 0.8937, 0.8864, 0.9212], ["Ta", 0.0119, 0.6553, 0.2529], ["O", 0.4554, 0.8106, 0.4553], ["O", 0.8484, 0.5631, 0.7137], ["O", 0.1585, 0.3131, 0.0991], ["O", 0.6853, 0.6096, 0.9236], ["Sr", 0.0958, 0.3266, 0.2908], ["O", 0.0695, 0.0477, 0.0725], ["O", 0.0753, 0.7366, 0.1324], ["O", 0.028, 0.6924, 0.4058], ["O", 0.325, 0.7472, 0.6326], ["Ta", 0.4019, 0.7111, 0.3315], ["O", 0.4252, 0.2091, 0.1704], ["O", 0.4822, 0.6054, 0.7089], ["Ta", 0.8174, 0.9034, 0.3116], ["O", 0.8193, 0.5207, 0.475], ["O", 0.3582, 0.0512, 0.9224], ["O", 0.6798, 0.909, 0.2247], ["O", 0.6672, 0.4228, 0.7968], ["O", 0.31, 0.292, 0.9292], ["O", 0.7202, 0.022, 0.787]]}, "run_times": ["r²SCAN and HSE06 on the channel's crystal in our DFT code (8 atoms): 8 s on 16 vCPUs (Intel Xeon).", "melt, quench and vibrations of the glass with PET-MAD, 6 runs (104 atoms): 2,223 to 2,954 s each on 4 vCPUs (AMD EPYC).", "r²SCAN relaxation of the glass in our DFT code, 6 runs (104 atoms): 167 to 684 s each on 16 vCPUs (AMD EPYC).", "levels of the glass in our DFT code, once with HSE06 and twice with dielectric-dependent PBE0, 6 runs (104 atoms): 292 to 450 s each on 16 vCPUs (AMD EPYC).", "melt and quench of the insulator on the channel with PET-MAD, 10 runs (271 atoms): 1,277 to 4,691 s each on 16 vCPUs (AMD EPYC).", "r²SCAN relaxation of the stack in our DFT code, 10 runs (367 atoms): 240 to 507 s each on 16 vCPUs (AMD EPYC)."]}